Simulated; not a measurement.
{"formula": "HgCd7Te8", "space_group": "F-43m", "property": "vacancy", "of": {"defect": "Cd vacancy", "site": ["Cd", "24g", 0.0003, 0.25, 0.25], "charge": 0}, "method": {"name": "r²SCAN+rVV10 supercell, relaxed in a fixed cell", "program": "dft", "known_error": "In 25 pure metals the vacancy's energy was 0.3 eV from the measured one on average and up to 1.1 eV off, and five vacancies other than O's in compounds with a gap were 0.2 to 1.1 eV too low; no alloy or metallic compound was checked, and of magnetic compounds only two oxides, whose O vacancies were 0.3 and 0.9 eV too high."}, "notes": ["It is in a supercell of 64 atoms that repeats every 13.0 Å.", "In the compound the chemical potential of Cd is at most its element's, and wherever it is lower, the vacancy costs less by as much.", "Only the neutral defect was calculated, though in a crystal with a gap a charged one may cost less.", "An element's sites are numbered in the order in which the structure lists them.", "The values leave out spin–orbit coupling.", "The remaining notes are on the crystal's structure and ground state.", "Without spin–orbit coupling, a narrow gap in r²SCAN+rVV10 of a compound of Sb, Te, Hg or Tl can be too wide as well as too narrow.", "With spin–orbit coupling a gap in r²SCAN+rVV10 is usually too narrow, so it needn't be nearer the real one than the gap without."], "caution": "The crystal's structure or ground state is in some doubt; see the notes after the results.", "structure": {"cell": {"a": 13.037}, "sites": [["Hg", "4a", 0, 0, 0], ["Cd", "4b", 0.5, 0.5, 0.5], ["Cd", "24g", 0.0003, 0.25, 0.25], ["Te", "16e", 0.375, 0.375, 0.375], ["Te", "16e", 0.8747, 0.8747, 0.8747]], "relaxed_in": "r²SCAN+rVV10", "starting_structure": "an ordered model of a disordered alloy, made by putting other elements into a structure from the Materials Project or the Crystallography Open Database and relaxing it with the learned potential PET-OMat"}, "values": {"formation_energy_with_its_atom_put_in_its_element_eV": 2.58, "element_as": "hcp Cd (space group P6_3/mmc)", "change_of_net_moment_muB": 0.0}, "ground_state": {"method": "r²SCAN+rVV10", "program": "dft", "energy_above_hull_meV_per_atom": 2, "magnetic_order": "none"}, "notes_on_the_results": {"notes": ["Of the sites that DFT relaxed, the cheapest is Cd2. With no atom moved, it would take 3.05 eV in a run without spin, and perhaps far less with spin.", "Relaxing moves the nearest atoms: 4 Te by 0.24 to 0.69 Å inwards. The only distance that shortens by 0.4 Å or more, to under 3.6 Å, is Te–Te, from 4.60 to 2.81 Å. Further out, 2 Hg move by 0.6 Å.", "The crystal's gap in r²SCAN+rVV10 is 0.86 eV, and the vacancy leaves no level deep in it, and no free electrons or holes.", "A learned potential (PET-OMat) gave DFT its first guesses, and found no other low minimum by pushing the atoms around this vacancy. Four further starting structures for DFT had a new bond between two of the vacancy's anions. One of those gave the lowest form. Also relaxed: Cd2 from its first guess, 0.02 eV higher (its largest move is Te's 0.33 Å); Cd1 from its first guess, 0.12 eV higher (its largest move is Te's 0.31 Å); Cd2 from a starting structure with bonded anions, 0.33 eV higher (its largest move is Te's 0.93 Å and its shortest new contact is Te–Te at 2.82 Å); Cd1 from a starting structure with bonded anions, 0.39 eV higher.", "The remaining notes are on the crystal's structure and ground state.", "The ground state's band edges weren't searched for again with spin–orbit coupling, so its gap with that may be too wide."]}, "run_times": {"this_property": ["The learned potential PET-OMat, relaxations of a supercell with a vacancy (63 atoms, 2 defect positions): 30 s on 16 vCPUs (AMD EPYC).", "r²SCAN+rVV10 relaxation in a fixed cell, 9 runs (4 k-points): from 39 s (63 atoms, 4 steps) to 1.7 min (63 atoms, 7 steps) on 16 vCPUs (AMD EPYC), summing to 9.1 min.", "r²SCAN+rVV10 single point, 20 runs (63 atoms): from 29 s (4 k-points) to 2.1 min (3×3×3 k-mesh) on 16 vCPUs (AMD EPYC), summing to 22 min.", "r²SCAN+rVV10 single point, 3 runs: from 14 s (16 atoms, 16 k-points) to 68 s (63 atoms, 4 k-points) on 4 vCPUs (AMD EPYC), summing to 1.9 min.", "Together these used 8.6 vCPU-hours.", "Its runs, timed or not, include those on the perfect crystal, but not any shared ones behind its element's energy."]}}